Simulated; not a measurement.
{"formula": "K2Cu2MnTe4", "space_group": "C2/m", "property": "magnetic ground state among collinear orders", "method": {"name": "r²SCAN+rVV10", "program": "dft", "known_error": "On metals of V to Ni other than oxides and halides in our tests, it told rightly whether a magnet has a net moment or is an antiferromagnet in 82 of 96, made strong magnets' net moments 14% too large on average, and gave moments to 13 of 22 that have no magnetic order. Its competing phases and elements may have used any of our builds. Put on one zero, their energies agreed within 0.13 meV per atom in nine of ten, but about one magnetic run in fifty ended in another state."}, "notes": ["The moments are spins alone, and a site's is that within a sphere whose radius is about 0.4 of its atom's shortest bond.", "A label such as Te1 counts that element's sites, in the structure's order.", "The values with spin–orbit coupling rest on a further run, with no atom moved and the spins started along c. All the others leave it out.", "The polarisation is averaged over about 0.1 eV.", "Moments that are too large can reverse the polarisation's sign, as they do in iron.", "In our tests, without rVV10, r²SCAN made most magnetic metals' net moments too large, a few by over half. A weak moment can be several times too large, and even a large one may not be real."], "caution": "Some of these results are doubtful; see the notes after them.", "structure": {"cell": {"a": 15.817, "b": 4.069, "c": 8.088, "beta": 110.4}, "sites": [["K", "4i", 0.1314, 0, 0.5596], ["Cu", "4i", 0.3062, 0, 0.0158], ["Mn", "2a", 0, 0, 0], ["Te", "4i", 0.1946, 0, 0.1855], ["Te", "4i", 0.4783, 0, 0.2183]], "relaxed_in": "r²SCAN+rVV10", "starting_structure": "a calculated one from the Alexandria database"}, "values": {"magnetic_order": "ferromagnetic", "kind_of_order_is_decided_in_this_method": false, "net_moment_μB_per_formula_unit": 3.6, "magnetisation_T": 0.17, "site_moments_μB": {"Cu": -0.05, "Mn": 4.1, "Te1": -0.05, "Te2": -0.11}, "spin_polarisation_at_fermi_level_percent": 58, "with_spin_orbit": {"sizes_of_spin_moments_μB": {"Mn": 4.12}, "net_spin_moment_μB_per_formula_unit": 3.78}, "without_it_on_the_same_k_points": {"sizes_of_spin_moments_μB": {"Mn": 4.11}, "net_spin_moment_μB_per_formula_unit": 3.72}, "list_of_orders": [{"order": "parallel spins", "energy_meV_per_magnetic_atom": 0}, {"order": "spins opposed in all of the Mn–Mn pairs at 4.06 Å, none at 8.10 Å and half at 8.18 Å", "energy_meV_per_magnetic_atom": 6.2}, {"order": "spins opposed in none of the Mn–Mn pairs at 4.06 Å, none at 8.10 Å and half at 8.18 Å", "energy_meV_per_magnetic_atom": 9.0}, {"order": "spins opposed in none of the Mn–Mn pairs at 4.06 Å, none at 8.10 Å and all at 8.18 Å", "energy_meV_per_magnetic_atom": 10.8}]}, "ground_state": {"method": "r²SCAN+rVV10", "program": "dft", "energy_above_hull_meV_per_atom": 34}, "notes_on_the_results": {"notes": ["By their coarse meshes of k-points, the list's energies can be several meV off.", "The magnetic order is undecided, since the lowest states are too close to rank with confidence. One of them has opposed spins and no net moment, and the values are for another.", "This is the lowest state found from seven collinear starts. The list's distances and energies, per Mn, are from rougher runs with fewer k-points, on the structure relaxed from parallel spins. With the two compared states relaxed and with the full k-points, the best other state lies 1.2 meV per Mn higher. The list leaves out further states, from +23 up."]}}